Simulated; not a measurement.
{"formula": "Hf2TiPd", "space_group": "P4/mmm", "property": "Bader charges", "method": {"name": "r²SCAN, with Bader's analysis of the density", "program": "our DFT code", "known_error": "In our tests on over 100 crystals, our DFT code's and VASP's mean charges of an element differed by 0.01 e in the median, and by about 0.3 e at most, in perchlorates, where our DFT code's match a calculation with all the electrons."}, "notes": ["A Bader charge is not an oxidation state: in a salt it's usually smaller, and in an alloy it also counts how the atoms share the space.", "Our own script averages the atoms' charges, and gives any maximum of the density on a bond between two like atoms of a non-metal or metalloid to those atoms.", "Electrons between the atoms, as in an electride, count as an atom's unless the density has a maximum there.", "The values leave out spin–orbit coupling.", "The remaining notes are on the crystal's structure and ground state.", "r²SCAN can give a metal moments that are too large, or that the real one lacks, and can choose the wrong order."], "values": {"mean_charges_e": {"Hf": 0.63, "Ti": 0.43, "Pd": -1.68}, "mean_basin_volumes_Å3": {"Hf": 18.8, "Ti": 14.7, "Pd": 23.2}}, "structure": {"cell": {"a": 3.356, "c": 6.698}, "sites": [["Hf", "2g", 0, 0, 0.2552], ["Ti", "1c", 0.5, 0.5, 0], ["Pd", "1d", 0.5, 0.5, 0.5]], "relaxed_in": "r²SCAN", "starting_structure": "a calculated one from the Alexandria database"}, "ground_state": {"method": "r²SCAN", "program": "our DFT code", "energy_above_hull_meV_per_atom": 41, "magnetic_order": "antiferromagnetic"}, "run_times": {"this_property": ["Our DFT code, r²SCAN single point with Bader charges (8 atoms, 1,400 k-points, spin-polarised): 38 s on 16 vCPUs (AMD EPYC)."]}}